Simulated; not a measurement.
{"formula": "YAlIrO6", "space_group": "P-31c", "property": "magnetic ground state among collinear orders", "method": {"name": "r²SCAN", "program": "dft", "known_error": "On insulators without a U in our tests, it told rightly whether a magnet has a net moment or is an antiferromagnet in 124 of 135, missed measured ordered moments by 0.4 μB on average, and gave an order to 9 of 22 that really have none. Its competing phases and elements may have used one too. Put on one zero, their energies agreed within 0.13 meV per atom in nine of ten, but about one magnetic run in fifty ended in another state."}, "notes": ["The moments are spins alone, and a site's is that within a sphere whose radius is about 0.4 of its atom's shortest bond. That holds only a third to three quarters of a 4d or 5d ion's spin.", "The values with spin–orbit coupling rest on a further run, with no atom moved and the spins started along c. All the others leave it out.", "The magnetic orders were compared without spin–orbit coupling, which is strong on Ir, and can change which is lowest."], "caution": "Some of these results are doubtful; see the notes after them.", "structure": {"cell": {"a": 5.009, "c": 9.732}, "sites": [["Y", "2b", 0, 0, 0], ["Al", "2c", "1/3", "2/3", 0.25], ["Ir", "2d", "2/3", "1/3", 0.25], ["O", "12i", 0.0043, 0.3643, 0.143]], "relaxed_in": "r²SCAN", "starting_structure": "a calculated one from the Alexandria database"}, "values": {"magnetic_order": "antiferromagnetic", "net_moment_μB_per_formula_unit": 0.0, "site_moments_μB": {"Ir": [1.11, -1.11], "O": [0.16, -0.16]}, "with_spin_orbit": {"sizes_of_spin_moments_μB": {"Ir": 1.04, "O": 0.15}}, "without_it_on_the_same_k_points": {"sizes_of_spin_moments_μB": {"Ir": 1.11, "O": 0.16}}, "list_of_orders": [{"order": "the ground state's order (spins opposed in 2/3 of the Ir–Ir pairs at 5.01 Å and 1/3 at 5.66 Å)", "energy_meV_per_magnetic_atom": -63}, {"order": "spins opposed in 2/3 of the Ir–Ir pairs at 5.01 Å and half at 5.66 Å", "energy_meV_per_magnetic_atom": -62}, {"order": "spins opposed in 2/3 of the Ir–Ir pairs at 5.01 Å and 2/3 at 5.66 Å", "energy_meV_per_magnetic_atom": -61}, {"order": "spins opposed in none of the Ir–Ir pairs at 5.01 Å and all at 5.66 Å", "energy_meV_per_magnetic_atom": -15.1}, {"order": "parallel spins", "energy_meV_per_magnetic_atom": 0}]}, "ground_state": {"method": "r²SCAN", "program": "dft", "energy_above_hull_meV_per_atom": 18}, "notes_on_the_results": {"notes": ["By their coarse meshes of k-points, the list's energies can be several meV off.", "The magnetic order is undecided, since the states that were compared may fill their orbitals differently. The values are for the one that ends lowest. Spins are opposed in 2/3 of the Ir–Ir pairs at 5.01 Å and in 1/3 at 5.66 Å. The spins form (100) layers 1.4 to 2.9 Å apart, two up and two down.", "This is the lowest state found from seven collinear starts. The list's distances and energies, per Ir, are from rougher runs with fewer k-points, on the structure relaxed from parallel spins. With the two compared states relaxed and with the full k-points, this state lies 65 meV per Ir below parallel spins. The list leaves out further states, from −7.7 up.", "This order drops a symmetry axis through the Ir ions, whose partly filled d level can then take a filling of its orbitals that parallel spins may have missed. So its difference from parallel spins may not be a coupling of the spins, and the order is in doubt.", "Without a U, the gap in r²SCAN of a compound with moments on an open d shell can be several times too narrow."]}}